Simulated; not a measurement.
{"formula": "PrRuSn", "space_group": "Pnma", "property": "surface energy and work function", "of": {"face": "(1 0 1)", "termination": "Pr, with Sn at 0.19 Å, Pr at 0.35 Å and Ru at 0.72 Å beneath it as cut"}, "method": {"name": "r²SCAN on a slab", "program": "our DFT code", "known_error": "In our r²SCAN tests, work functions were 0.2 eV too low on average and up to 0.7 (37 faces of 16 crystals), and five elements' mean surface energies within 21% of measurement; compounds' are untested."}, "notes": ["The surface stress is rough: in our test on one face of a metal, it went from 0.8 to 1.9 N/m with the mesh and the thickness.", "The cut breaks 11.6 Pr–Pr (3.74 to 3.95 Å), 11.6 Pr–Sn (3.26 to 3.43 Å), 3.9 Pr–Ru (3.05 Å) and 3.9 Ru–Sn (2.70 Å) bonds per nm², for the two new faces together.", "The slab is bare and stoichiometric. A learned potential (PET-OMat) chose its cut and starting positions, from which r²SCAN relaxed it. A reconstruction may have been missed, and no other thickness was tried.", "The values leave out spin–orbit coupling.", "The remaining notes are on the crystal's structure and ground state.", "A real form can lie above another if it is made at high pressure or temperature. DFT can also misrank two forms, as r²SCAN puts rutile above anatase, and hcp Co above bcc.", "Pr is calculated as trivalent, with its 4f electrons held in the core, so their moment and levels are left out. Its PAW file is pslibrary's, regenerated with an added f projector that was set by agreement with VASP.", "The ground state's values with spin–orbit coupling are our DFT code's without it, plus the changes that VASP finds in r²SCAN, since our DFT code can't add it with our PAW files that hold 4f electrons in the core."], "caution": "The crystal's structure or ground state is in some doubt; see the notes after the results.", "structure": {"cell": {"a": 7.696, "b": 4.864, "c": 7.352}, "sites": [["Pr", "4c", 0.0334, 0.25, 0.1904], ["Ru", "4c", 0.3506, 0.25, 0.9417], ["Sn", "4c", 0.1941, 0.25, 0.6129]], "relaxed_in": "r²SCAN", "starting_structure": "a calculated one from the Materials Project", "slab": {"atoms": 24, "thickness_A": 10.6, "surface_cell": {"a": 4.86, "b": 10.64, "gamma": 90.0}}}, "values": {"surface_energy_J_per_m2": 0.96, "work_function_eV": 2.98, "tensile_surface_stress_averaged_over_directions_N_per_m": 1.0, "outer_atoms_move_out_from_slab_middle_A": {"Pr": -0.12}}, "ground_state": {"method": "r²SCAN", "program": "our DFT code", "energy_above_hull_meV_per_atom": 58, "magnetic_order_without_4f_moments": "none"}, "notes_on_the_results": {"notes": ["The remaining notes are on the crystal's structure and ground state.", "Another structure of this formula, one built by analogy with a form of PrRuGe, in space group P4/nmm, lies 21 meV per atom below the crystal."]}, "run_times": {"this_property": ["The learned potential PET-OMat, first guess at the structure, which DFT may not use (12 atoms): 16 s on 4 vCPUs (Intel Xeon).", "The learned potential PET-OMat, screening and relaxations of candidate slabs, 3 runs (at most 112 atoms): from 41 s (1 face) to 4.7 min (15 faces) on 16 vCPUs (AMD EPYC), summing to 6.2 min.", "Our DFT code, r²SCAN relaxation in a fixed cell, 3 runs (24 atoms, cell with vacuum): from 27 s (40 k-points, 5 steps) to 49 s (40 k-points, 6 steps) on 16 vCPUs (AMD EPYC), summing to 1.9 min.", "Our DFT code, r²SCAN single point, 6 runs: from 15 s (12 atoms, 864 k-points) to 59 s (24 atoms, 96 k-points, cell with vacuum) on 16 vCPUs (AMD EPYC), summing to 3.4 min.", "Together these used 3.1 vCPU-hours.", "These runs were for 3 cuts of its faces together."]}}